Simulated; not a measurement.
{"film": "amorphous InGaZnO₄ (cooled at 3 K/ps)", "defect": "one added H", "method": "Plane-wave PAW DFT in VASP 6.6.1, with the potentials In_d, Ga_d_GW, Zn, O and H, at 450 eV, in a periodic amorphous cell of about 72 metal atoms, made self-consistent at the one k-point (¼, ¼, ¼). Each run begins with a rough one in PBEsol, which in a charged cell gives a BRMIX warning, as it starts from neutral atoms. Every run is a single point at a structure that r²SCAN relaxed in our DFT code, in a cell that a learned potential had quenched. A defect's structure is a minimum from a search about one site. It needn't be the lowest there, nor its charge the stable one. The cell has one defect for about 100 O, and a uniform background cancels any charge. Its O are matched to the perfect film's by the least movement, which also names any vacant site, and a distance from the defect is from the nearest of that site and its H. r²SCAN and LAK are meta-GGAs, and HSE06 is a screened hybrid. A shift is a core electron's binding energy, as XPS sees it, less its element's mean in the perfect cell. An initial-state shift has no hole, and is that of the depth of r²SCAN's 1s level, for the metals too. A shift with the hole comes from the cost in total energy of taking an electron from one atom's O 1s, In 3d, Ga 2p or Zn 2p shell and out of the cell, while the valence electrons relax, without spin, and the atoms and the other core electrons are held. That cost less the 1s level's depth is set against its mean over eight O, or two atoms of that metal, drawn at random from the perfect cell, and the difference is added to the initial-state shift. A defect's cell is aligned with the perfect one on the levels of the half of the atoms that lie furthest from the defect. The atoms described are any hydroxyl's O, the nearest metal to any H on metal and, where electrons are trapped, the nearby metal or pair of metals whose spheres gain most s electrons in r²SCAN. Beside an H, those must also match the metals that hold the electrons in our DFT code. If that leaves no O or no metal, the most changed one is added, which is that within 4 Å whose 1s level the defect moves most, up or down. In, Ga and Zn count as bonded to O within 2.65, 2.35 and 2.5 Å, and to H within 2.45, 2.2 and 2.25, and H to O within 1.3.", "film's_making": "The film is modelled by 8 cubic, periodic and stoichiometric cells of 168 atoms, with no surface and no hydrogen of their own. A learned potential cooled each from a melt, at 3 K/ps from 1,900 to 700 K, at no pressure. r²SCAN relaxed the cells to zero pressure, though a cube keeps a shear stress of about 1 GPa, and aged them: it put a vacancy (neutral, and +2) or a proton at each O, or a hydride beside each metal atom, relaxed, undid that and relaxed again, and kept any form that was over 0.04 eV lower with no O–O or metal–metal bond. A wider search can still find lower ones. A sputtered or ALD film isn't made so, and its structure may differ.", "known_errors": "An initial-state shift can have the wrong sign beside a defect: in our first 450 or so defects, r²SCAN's hole added 0.4 to 1.0 eV at a hydroxyl, and took 0.3 to 1.0 eV from a metal with trapped electrons, 0.2 ± 0.1 from a hydride's metal and 0.1 ± 0.2 from an O beside a vacancy. Beside a charged defect that was alone, with no free carriers, the shifts would be roughly 0.2 eV higher for each positive charge and lower for each negative one, which can be 100% of them, and that isn't added. The few drawn atoms leave the zero of the shifts with a hole unsure by about 0.04 eV, or 8% of a shift of 0.5 eV. In five defects' cells, a cutoff of 600 eV or four k-points moved r²SCAN's shifts by at most 0.01 eV, or 2% of their mean size. Between gases, such shifts were within about 5% of those of PySCF with all electrons, though each metal had only two or three gases. No larger cell was tried, and no second code has repeated a film.", "lab_check": "Against hydroxyls' measured O 1s shifts in eight crystalline hydroxides and oxyhydroxides, r²SCAN's were 14% (0.16 eV) off on average, mostly too small, which passes our bar of 25%. LAK's and HSE06's were 12% off. In amorphous InGaZnO₄, ZnGa₂O₄ and ZnAl₂O₄, seven separations of O 1s from a metal's line, less the same in that metal's own oxide, were 92% (0.23 eV) off in r²SCAN, which misses that bar, though the sources themselves scatter by 0.1 to 0.3 eV. The shifts of metal–metal bonds in GaSe and InSe had the right sign and were 33% too small, but are too few for a test. No shift at a vacancy or a hydride was checked.", "series": "XPS shifts: added H atoms in amorphous InGaZnO₄ (cooled at 3 K/ps)", "cell": {"name": "cell 8, site 120", "atoms_with_no_defect": "In24 Ga24 Zn24 O96", "side_Å": 12.8, "film's_density_g/cm³": 5.88}, "charge": "−1", "hydrogen_is": "a hydroxyl", "atoms_within_4_Å_of_the_defect_or_described_below,_by_their_numbers_in_this_cell,_xyz_in_Å": "H 168: 0.00 0.00 0.00; O 76: 0.79 -0.60 0.16; O 126: -1.22 0.86 0.25; Ga 35: -2.12 -0.62 0.93; Zn 57: 2.18 1.06 0.91; Ga 47: -0.48 2.28 1.23; In 3: 1.93 -0.90 -1.61; O 114: -1.72 -2.05 -0.20; O 150: 0.98 2.64 -0.04; In 22: 0.17 -2.86 0.25; Zn 69: -2.32 1.54 -1.29; O 128: -1.51 -1.12 2.61; O 134: 0.20 -1.78 -2.68; O 75: 3.03 0.89 -0.80; Zn 59: 0.34 -1.26 3.29; O 100: 1.51 0.49 -3.18; O 111: 2.31 -2.68 -0.44; O 120: 3.11 -0.47 1.74; O 92: 1.26 -2.61 2.19; In 18: -2.02 -2.02 -2.33; O 156: -2.95 -0.11 -2.22; Ga 31: 2.88 -2.17 1.28; O 83: -3.79 0.12 0.73; In 14: 2.25 2.44 -2.02; O 103: -1.39 3.12 -1.90; In 4: 0.62 2.53 3.61", "about_this_form": ["Its H is bonded as at charge +1, and metals nearby trap the two further electrons. Except in Ga-rich films with no In, such forms nearly always lie over their site's form at +1 in HSE06, even with the Fermi level at the conduction edge.", "The film doesn't go back once this defect is undone, so its changes include a lasting rearrangement."], "atoms": [{"line": "O 1s of atom 76", "is": "a hydroxyl's O", "neighbours_(and_how_many_O_each_metal_has)": "In at 2.13 Å (6 O), Zn at 2.29 Å (5 O), In at 2.35 Å (6 O); H at 1.002 Å", "from_the_defect_Å": 1.0, "in_the_perfect_film": "Ga at 1.82 Å (4 O), Zn at 1.93 Å (4 O), In at 2.01 Å (6 O)", "moved_from_there_Å": 3.25, "initial-state_shift_in_r²SCAN_eV": -0.05, "of_which_the_change_from_the_perfect_film_eV": 0.15, "shift_with_the_hole_eV": {"r²SCAN": 0.37, "LAK": 0.48, "HSE06": 0.36}}, {"line": "In 3d of atom 4", "is": "a metal with a share of the trapped electrons", "neighbours": "O at 2.18, 2.24, 2.40, 2.44 and 2.44 Å; nearest metal Ga at 2.64 Å", "from_the_defect_Å": 4.46, "in_the_perfect_film": "O at 2.01, 2.17, 2.24, 2.24, 2.29 and 2.29 Å; nearest metal Ga at 2.88 Å", "moved_from_there_Å": 0.36, "s_electrons_gained_in_r²SCAN": 0.16, "initial-state_shift_in_r²SCAN_eV": 0.45, "of_which_the_change_from_the_perfect_film_eV": 0.31, "shift_with_the_hole_eV": {"r²SCAN": -0.05, "LAK": -0.02, "HSE06": -0.1}}, {"line": "Ga 2p of atom 47", "is": "a metal with a share of the trapped electrons", "neighbours": "O at 1.85, 1.88 and 1.96 Å; nearest metal In at 2.64 Å", "from_the_defect_Å": 2.63, "in_the_perfect_film": "O at 1.82, 1.85, 1.85 and 1.87 Å; nearest metal Zn at 2.88 Å", "moved_from_there_Å": 0.63, "s_electrons_gained_in_r²SCAN": 0.09, "initial-state_shift_in_r²SCAN_eV": 0.11, "of_which_the_change_from_the_perfect_film_eV": 0.41, "shift_with_the_hole_eV": {"r²SCAN": -0.4, "LAK": -0.47, "HSE06": -0.42}}], "other_atoms_within_4_Å": {"columns": "the atom (and its neighbours), its distance from the defect in Å, its initial-state shift in r²SCAN, and the change in that from the perfect film, in eV", "rows": ["O 126 (Ga2Zn) 1.51 -0.10 -0.13", "Ga 35 (4 O) 2.40 0.02 0.01", "Zn 57 (5 O, was 4 O) 2.59 -0.09 -0.04", "In 3 (6 O, was 5 O) 2.67 -0.26 -0.29", "O 114 (In2Ga) 2.68 0.09 -0.10", "O 150 (InGaZn2, was InGaZn) 2.81 -0.16 0.20", "In 22 (6 O, was 5 O) 2.88 0.19 0.06", "Zn 69 (4 O) 3.06 -0.33 -0.21", "O 128 (Ga2Zn) 3.22 0.26 -0.01", "O 134 (In2GaZn) 3.23 0.00 -0.05", "O 75 (In3Zn) 3.26 -0.23 -0.51", "Zn 59 (4 O, was 5 O) 3.54 0.25 0.19", "O 100 (In2GaZn) 3.55 -0.29 -0.21", "O 111 (In2GaZn, was In2Ga) 3.56 0.18 -0.12", "O 120 (InGaZn, was InGaZn2) 3.59 -0.79 -0.67", "O 92 (In2GaZn) 3.63 0.18 0.14", "In 18 (6 O) 3.68 0.08 0.04", "O 156 (In3Zn) 3.69 -0.07 0.09", "Ga 31 (4 O) 3.83 -0.27 -0.24", "O 83 (In2Ga) 3.86 -0.21 -0.05", "In 14 (6 O) 3.88 -0.04 0.15", "O 103 (GaZn2, was GaZn3) 3.91 -0.49 -0.21"]}, "initial-state_shifts_in_r²SCAN_of_the_cell's_95_O_other_than_a_hydroxyl's": {"mean_change_from_the_perfect_film_of_the_13_within_4_Å_eV": -0.13, "greatest_eV": {"here": 0.74, "at_the_same_sites_in_the_perfect_film": 0.76}, "number_over_+0.8_eV": {"here": 0, "at_the_same_sites_in_the_perfect_film": 0}}, "rough_addition_to_the_shifts_beside_the_defect_if_it_were_alone,_with_no_background_or_free_carriers,_as_a_point_charge_in_the_film's_calculated_static_permittivity_eV": -0.21, "mean_seconds_for_one_hole_on_16_vCPUs,_with_the_last_two_starting_from_r²SCAN's_orbitals": {"the start in PBEsol": 221, "r²SCAN": 358, "LAK": 460, "HSE06": 2581}, "run_times": ["r²SCAN ground state, with core levels and field gradients, in VASP, 2 runs (168 to 169 atoms): 799 to 902 s each on 16 vCPUs (AMD EPYC).", "single points with a core hole in r²SCAN, then LAK, then HSE06, in VASP, 3 runs (169 atoms): 2,750 to 5,266 s each on 16 vCPUs (AMD EPYC).", "LAK ground state, with core levels and field gradients, in VASP (169 atoms): 887 s on 16 vCPUs (AMD EPYC).", "HSE06 ground state, with core levels and field gradients, in VASP (169 atoms): 3,227 s on 16 vCPUs (AMD EPYC)."]}